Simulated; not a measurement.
{"material": "amorphous SiO₂/largely crystalline HfO₂ with an oxide layer of 75% Ta and 25% Zr", "family": "dipole layers between amorphous silica and largely crystalline hafnia", "design": {"dopant": "Zr", "codopant": "Ta", "share": 75}, "added_cations_1e14_per_cm2": {"Ta": 5.44, "Zr": 1.81}, "method": "Learned potentials made this structure. NEP89 quenched the two films, and PET-MAD relaxed them, and then, with every mass set to 25 u, melted the middle of the stack at 5000 K, held it at 3200 K for 4.5 ps, cooled it to 1400 K in 9 ps and then to 100 K, and relaxed it. r²SCAN at 500 eV (PAW, Γ point, dipole correction) then relaxed it for up to 12 steps, towards 0.12 eV/Å. Atoms tagged 0 stayed where the potentials put them, and those tagged 2 moved as one body. The undoped stacks' and crystalline oxides' values were calculated beforehand in the DFT code, with the same PAW files. A threshold shift is the vacuum step of a blank, which is the same stack with a layer of HfO₂, less this stack's.", "check_against_measurements": "This method missed its check: for six elements, differences between mean shifts were 0.32 V off, where 0.25 was allowed and predicting no change gives 0.44. That supports a large change's direction, and not its size. The other quantities are unchecked. No measured shift was compared for Zr.", "limits": "There is no silicon channel, gate metal or fixed charge, and the layer was put at the interface by hand. The potentials have no explicit long-range electrostatics. PET-MAD's energies favour large dipoles more than r²SCAN's do, so it probably exaggerates differences between layers. The slab's free faces can set its gap. The melt's height is fixed by an assumed volume for each oxide, which the added thickness mostly repeats.", "note": "This is one small glass. Its step scatters from glass to glass by 0.6 to 1.2 V, depending on the layer, so only the mean of many is a prediction. A state's shares are as the DFT code divides it among the atoms, and another division would give other shares.", "zero_of_the_shifts": "The blank only adds HfO₂ to HfO₂, which should shift nothing, yet its vacuum step lies 0.26 ± 0.05 V from that of the stack with no layer, for an unknown cause. So the zero of these shifts is unsure by about that much, and those from the blank were mostly more negative than the measured ones. This layer's mean shift is negative from the blank and positive from the stack with no layer, so the calculation doesn't show which way it moves a threshold.", "threshold_shift_of_all_cells_V": {"mean": -0.092, "standard_error": 0.071, "cells": 126, "mean_from_the_stack_with_no_layer": 0.18}, "r2SCAN": {"vacuum_step_hafnia_less_silica_eV": -1.38, "slab_gap_eV": 3.407, "highest_filled_state_shares": {"O": 0.96, "Si": 0.0, "Hf": 0.04, "Ta": 0.0, "Zr": 0.0}, "lowest_empty_state_shares": {"O": 0.34, "Si": 0.0, "Hf": 0.07, "Ta": 0.57, "Zr": 0.01}, "threshold_shift_V": 0.364, "largest_force_left_eV_per_angstrom": 0.104, "dopants": {"Ta": {"effective_coordination_number": 4.92, "oxygen_bond_angstrom": 1.934, "share_of_its_oxygens_on_Si": 0.32, "share_of_its_oxygens_on_Hf": 0.52}, "Zr": {"effective_coordination_number": 4.76, "oxygen_bond_angstrom": 2.042, "share_of_its_oxygens_on_Si": 0.6, "share_of_its_oxygens_on_Hf": 0.2}}, "Si_O_Si_bridges": 42, "oxygens_on_one_Si": 13, "O_O_bonds": 0}, "structure_from_the_learned_potentials": {"cell_angstrom": [10.5, 10.5, 30.0], "elements": "O Si O O O Si Si Si Si O O Si O O O O Si O O O O O O Si O Si O O O O O Si O O O O Si O O Si O O Si O Si Si O O O Si Si Si Si O Si Si O Si O O O Si Si O O O O O O O O O O Hf O O O Hf Hf Hf O O O Hf O O O O Hf Hf Hf Hf O Hf Hf O O O O O Hf Hf O O O Hf Hf Hf O O O O O O O Hf O O O O O O O Hf O O Hf Hf Hf O O Hf O O O O Hf O O O O O O Hf O O O O O Ta O Zr O O O O O O O Ta O Ta Ta Zr O O O Ta Ta O O", "tags": "100111011111110000011000110101110111101010111000010100011101000001110001222211122121211111112122112221212221222211121112211212122111221122112212111111111111111111111111111", "positions_angstrom": [[4.982, 8.381, 12.389], [4.524, 10.298, 6.018], [1.972, 4.996, 6.564], [3.348, 0.076, 10.027], [0.079, 4.345, 13.502], [4.237, 1.34, 11.221], [3.104, 3.962, 7.134], [10.185, 5.481, 12.421], [5.436, 7.389, 13.594], [1.079, 8.751, 10.195], [10.449, 0.971, 11.49], [0.596, 8.062, 13.178], [5.515, 0.294, 11.477], [10.059, 4.653, 11.042], [4.598, 0.019, 7.656], [3.506, 0.895, 5.355], [0.924, 6.164, 7.029], [7.426, 4.479, 6.411], [9.435, 8.549, 8.728], [5.32, 2.704, 17.206], [7.333, 8.509, 11.514], [1.912, 10.171, 6.96], [0.801, 6.593, 8.598], [9.848, 1.529, 6.362], [1.746, 9.14, 12.962], [8.886, 1.195, 11.148], [3.828, 8.836, 5.794], [9.684, 8.728, 12.688], [4.62, 3.964, 6.467], [2.215, 2.9, 14.381], [4.974, 4.696, 10.972], [0.056, 7.718, 9.522], [3.237, 8.404, 8.312], [8.515, 1.982, 14.665], [7.464, 5.042, 10.975], [0.544, 7.71, 14.783], [5.843, 9.194, 11.278], [7.57, 10.186, 7.611], [7.885, 1.058, 12.441], [2.565, 8.672, 6.838], [0.873, 6.62, 12.466], [9.697, 3.078, 6.769], [7.255, 2.047, 13.573], [5.844, 5.922, 13.033], [6.261, 4.735, 12.014], [2.15, 1.126, 6.238], [9.974, 0.565, 7.675], [9.91, 5.659, 6.645], [6.497, 2.114, 6.998], [4.671, 3.993, 9.536], [7.138, 0.727, 6.428], [8.68, 7.699, 11.893], [8.919, 4.444, 7.117], [8.658, 4.427, 8.735], [4.135, 9.626, 8.941], [8.683, 4.211, 10.307], [5.368, 8.916, 9.748], [1.159, 4.102, 14.671], [6.092, 4.233, 8.613], [2.924, 1.043, 12.167], [2.488, 2.455, 7.134], [8.942, 10.105, 8.493], [6.124, 3.7, 7.07], [1.508, 7.546, 6.355], [8.492, 1.073, 5.583], [8.525, 2.634, 10.54], [8.544, 0.131, 9.974], [9.498, 7.12, 10.613], [3.309, 4.565, 8.599], [6.03, 0.002, 5.482], [0.724, 1.404, 5.505], [4.411, 2.416, 9.953], [3.641, 2.74, 22.827], [5.391, 3.857, 23.109], [0.144, 5.267, 22.627], [5.384, 5.228, 24.578], [1.873, 4.424, 21.001], [7.103, 8.084, 20.334], [7.159, 4.919, 20.334], [7.144, 1.274, 24.218], [7.142, 0.017, 22.636], [0.33, 4.142, 18.977], [1.89, 10.477, 24.59], [5.162, 2.67, 19.253], [7.138, 7.991, 22.819], [4.073, 7.346, 14.533], [0.682, 7.156, 19.919], [7.179, 8.21, 18.379], [2.041, 7.786, 18.567], [3.8, 10.249, 20.298], [10.384, 5.527, 20.544], [1.924, 2.906, 19.494], [3.629, 5.268, 22.627], [9.116, 2.751, 19.301], [8.894, 3.855, 23.111], [8.888, 5.23, 24.578], [1.92, 9.479, 20.922], [5.357, 3.943, 20.986], [8.896, 10.478, 24.588], [5.391, 10.478, 24.591], [5.388, 9.108, 23.118], [3.89, 5.466, 20.533], [3.638, 0.016, 22.634], [5.437, 9.225, 20.917], [0.143, 2.74, 22.829], [3.634, 6.519, 24.212], [1.892, 3.858, 23.115], [0.072, 9.952, 20.327], [0.143, 0.018, 22.63], [0.137, 7.992, 22.822], [5.395, 2.42, 24.638], [1.884, 7.671, 24.642], [8.977, 3.926, 21.04], [0.3, 4.003, 16.017], [7.422, 0.78, 17.048], [3.642, 1.271, 24.218], [8.561, 4.762, 18.723], [9.535, 2.158, 17.428], [7.77, 4.338, 16.211], [1.894, 2.42, 24.645], [5.389, 7.668, 24.64], [3.447, 1.73, 20.294], [8.818, 7.024, 16.476], [7.136, 6.521, 24.207], [5.972, 6.4, 16.481], [7.134, 5.266, 22.623], [2.159, 0.299, 16.825], [8.889, 9.108, 23.114], [0.143, 1.269, 24.218], [0.069, 1.428, 19.977], [0.609, 6.732, 17.222], [5.509, 0.692, 16.747], [7.145, 2.741, 22.824], [8.884, 7.67, 24.639], [5.831, 6.47, 20.523], [5.976, 4.662, 18.544], [1.887, 9.108, 23.115], [3.637, 7.991, 22.828], [7.18, 2.587, 19.635], [1.931, 1.931, 17.781], [1.888, 5.228, 24.589], [8.892, 2.421, 24.645], [8.827, 9.227, 20.902], [0.137, 6.522, 24.212], [1.936, 8.711, 16.465], [3.675, 0.933, 15.63], [5.501, 9.23, 16.497], [8.811, 6.329, 12.836], [5.08, 0.642, 18.73], [6.932, 8.031, 16.437], [5.985, 1.519, 14.53], [9.594, 5.158, 17.058], [3.22, 6.607, 17.226], [0.29, 0.06, 15.973], [3.363, 7.196, 19.865], [2.834, 9.766, 18.516], [4.795, 3.964, 15.077], [4.623, 2.552, 12.507], [2.113, 5.408, 14.825], [2.583, 7.03, 15.589], [8.621, 9.382, 16.018], [4.089, 2.45, 14.261], [10.272, 8.442, 16.512], [1.567, 10.323, 11.356], [8.487, 6.517, 20.603], [3.516, 4.055, 19.062], [6.676, 7.952, 14.467], [6.017, 4.509, 16.641], [9.014, 0.96, 16.136], [6.926, 3.524, 12.958], [0.092, 9.21, 18.313]]}, "structure_after_r2SCAN": {"cell_angstrom": [10.5, 10.5, 30.0], "elements": "O Si O O O Si Si Si Si O O Si O O O O Si O O O O O O Si O Si O O O O O Si O O O O Si O O Si O O Si O Si Si O O O Si Si Si Si O Si Si O Si O O O Si Si O O O O O O O O O O Hf O O O Hf Hf Hf O O O Hf O O O O Hf Hf Hf Hf O Hf Hf O O O O O Hf Hf O O O Hf Hf Hf O O O O O O O Hf O O O O O O O Hf O O Hf Hf Hf O O Hf O O O O Hf O O O O O O Hf O O O O O Ta O Zr O O O O O O O Ta O Ta Ta Zr O O O Ta Ta O O", "tags": "100111011111110000011000110101110111101010111000010100011101000001110001222211122121211111112122112221212221222211121112211212122111221122112212111111111111111111111111111", "positions_angstrom": [[5.035, 8.402, 12.353], [4.524, 10.298, 6.018], [1.972, 4.996, 6.564], [3.368, 0.087, 10.022], [0.143, 4.351, 13.438], [4.307, 1.35, 11.202], [3.104, 3.962, 7.134], [10.236, 5.496, 12.375], [5.517, 7.409, 13.542], [1.085, 8.788, 10.185], [10.507, 0.997, 11.482], [0.649, 8.071, 13.135], [5.589, 0.306, 11.41], [10.103, 4.663, 11.002], [4.598, 0.019, 7.656], [3.506, 0.895, 5.355], [0.924, 6.164, 7.029], [7.426, 4.479, 6.411], [9.435, 8.549, 8.728], [5.42, 2.699, 17.14], [7.382, 8.511, 11.475], [1.912, 10.171, 6.96], [0.801, 6.593, 8.598], [9.848, 1.529, 6.362], [1.804, 9.146, 12.923], [8.941, 1.2, 11.138], [3.828, 8.836, 5.794], [9.726, 8.733, 12.679], [4.62, 3.964, 6.467], [2.265, 2.883, 14.299], [4.997, 4.71, 10.956], [0.075, 7.738, 9.512], [3.237, 8.404, 8.312], [8.601, 2.03, 14.603], [7.5, 5.045, 10.957], [0.63, 7.711, 14.737], [5.897, 9.202, 11.234], [7.57, 10.186, 7.611], [7.939, 1.045, 12.421], [2.565, 8.672, 6.838], [0.925, 6.634, 12.419], [9.697, 3.078, 6.769], [7.322, 2.056, 13.536], [5.908, 5.934, 13.0], [6.296, 4.734, 11.986], [2.15, 1.126, 6.238], [9.974, 0.565, 7.675], [9.91, 5.659, 6.645], [6.497, 2.114, 6.998], [4.677, 4.003, 9.524], [7.138, 0.727, 6.428], [8.72, 7.705, 11.884], [8.919, 4.444, 7.117], [8.658, 4.427, 8.735], [4.135, 9.626, 8.941], [8.717, 4.21, 10.298], [5.379, 8.91, 9.723], [1.227, 4.092, 14.599], [6.092, 4.233, 8.613], [3.036, 1.011, 12.212], [2.488, 2.455, 7.134], [8.942, 10.105, 8.493], [6.124, 3.7, 7.07], [1.508, 7.546, 6.355], [8.492, 1.073, 5.583], [8.57, 2.636, 10.535], [8.58, 0.133, 9.977], [9.54, 7.125, 10.61], [3.309, 4.565, 8.599], [6.03, 0.002, 5.482], [0.724, 1.404, 5.505], [4.416, 2.423, 9.927], [3.848, 2.789, 22.73], [5.598, 3.906, 23.011], [0.351, 5.316, 22.529], [5.591, 5.277, 24.48], [2.074, 4.453, 20.906], [7.301, 8.11, 20.25], [7.348, 4.943, 20.226], [7.351, 1.323, 24.12], [7.348, 0.066, 22.538], [0.487, 4.138, 18.914], [2.097, 10.527, 24.492], [5.345, 2.681, 19.18], [7.345, 8.04, 22.721], [4.164, 7.345, 14.48], [0.89, 7.177, 19.858], [7.33, 8.228, 18.297], [2.21, 7.802, 18.486], [3.994, 10.264, 20.198], [10.596, 5.542, 20.458], [2.107, 2.926, 19.401], [3.836, 5.317, 22.529], [9.297, 2.751, 19.226], [9.102, 3.905, 23.014], [9.095, 5.28, 24.481], [2.118, 9.5, 20.829], [5.543, 3.976, 20.894], [9.103, 10.527, 24.49], [5.598, 10.528, 24.494], [5.596, 9.158, 23.021], [4.089, 5.494, 20.426], [3.845, 0.065, 22.537], [5.637, 9.253, 20.83], [0.35, 2.79, 22.731], [3.842, 6.568, 24.114], [2.098, 3.907, 23.017], [0.268, 9.994, 20.264], [0.35, 0.068, 22.533], [0.344, 8.041, 22.724], [5.602, 2.47, 24.54], [2.09, 7.72, 24.544], [9.171, 3.968, 20.94], [0.372, 3.973, 15.948], [7.512, 0.804, 16.931], [3.849, 1.32, 24.12], [8.695, 4.727, 18.587], [9.67, 2.102, 17.367], [7.82, 4.333, 16.107], [2.101, 2.47, 24.548], [5.596, 7.718, 24.542], [3.607, 1.741, 20.204], [8.909, 7.035, 16.36], [7.343, 6.57, 24.11], [6.069, 6.407, 16.42], [7.341, 5.316, 22.525], [2.238, 0.295, 16.753], [9.096, 9.158, 23.017], [0.35, 1.319, 24.121], [0.269, 1.457, 19.911], [0.675, 6.748, 17.187], [5.604, 0.688, 16.671], [7.352, 2.791, 22.727], [9.092, 7.72, 24.541], [6.029, 6.494, 20.423], [6.132, 4.657, 18.456], [2.094, 9.158, 23.018], [3.844, 8.041, 22.73], [7.361, 2.593, 19.561], [2.093, 1.944, 17.691], [2.095, 5.278, 24.491], [9.099, 2.47, 24.547], [9.023, 9.257, 20.815], [0.344, 6.572, 24.114], [2.043, 8.695, 16.404], [3.757, 0.902, 15.561], [5.608, 9.232, 16.442], [8.865, 6.333, 12.821], [5.264, 0.644, 18.673], [7.035, 8.03, 16.366], [6.053, 1.501, 14.467], [9.672, 5.179, 16.944], [3.293, 6.557, 17.137], [0.386, 0.037, 15.876], [3.576, 7.222, 19.739], [2.992, 9.788, 18.419], [4.828, 3.918, 15.006], [4.713, 2.56, 12.437], [2.171, 5.401, 14.757], [2.66, 7.025, 15.506], [8.719, 9.393, 15.973], [4.136, 2.399, 14.183], [10.372, 8.45, 16.469], [1.627, 10.348, 11.342], [8.689, 6.531, 20.458], [3.694, 4.071, 18.97], [6.767, 7.983, 14.393], [6.08, 4.507, 16.548], [9.114, 0.963, 16.041], [6.978, 3.529, 12.927], [0.248, 9.252, 18.25]]}, "run_times": ["melt and quench of 2 cells with the learned potential PET-MAD, 64 runs (171 atoms): 2,105 to 7,622 s each on 4 vCPUs (AMD EPYC, Intel Xeon).", "r²SCAN relaxation, 127 runs (171 atoms): 131 to 678 s each on 16 vCPUs (AMD EPYC, Intel Xeon).", "HSE06 single point, 4 runs (171 atoms): 549 to 724 s each on 16 vCPUs (AMD EPYC)."]}